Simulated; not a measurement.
{"formula": "Ti8ON7", "space_group": "Fm-3m", "property": "core-level shift in X-ray photoemission", "of": {"line": "N 1s", "reference": "TiN, in space group 225"}, "method": {"name": "r²SCAN without spin–orbit coupling, with a core electron lifted to the Fermi level on one atom in a supercell of 64 atoms, and the valence electrons relaxed (ΔSCF). Our own script subtracts the reference crystal's result", "program": "VASP 6.6.1", "known_error": "In our tests on 43 lines of metals it missed the measured shifts by 0.3 eV on average, and Pd's and Pt's in intermetallics were about 0.6 too high."}, "notes": ["The sites of N are numbered as the structure lists them, and a value without a site is the mean over its atoms.", "A positive shift is a higher binding energy than the reference's. The initial-state part is from the level's depth in the ground state, and the screening part is positive where the hole is screened less well than in the reference. Satellites, vibrations and surfaces are left out.", "The level's depth is from the crystal's own cell, and the screening part from two runs of the supercell with the same settings, with the hole and without. There the hole's atom is a species of its own, and the others may have softer PAW files.", "The reference was calculated at its measured structure."], "values": {"binding_energy_from_the_fermi_level_eV": 397.37, "binding_energy_shift_eV": 0.2, "initial_state_part_eV": 0.12, "screening_part_eV": 0.08, "binding_energy_from_the_fermi_level_by_site_eV": {"N1": 397.99, "N2": 397.27}, "binding_energy_shift_by_site_eV": {"N1": 0.82, "N2": 0.1}, "initial_state_part_by_site_eV": {"N1": 0.54, "N2": 0.05}, "screening_part_by_site_eV": {"N1": 0.28, "N2": 0.05}, "counted_from": "the Fermi level", "reference_counted_from": "the Fermi level"}, "structure": {"cell": {"a": 8.483}, "sites": [["Ti", "8c", 0.25, 0.25, 0.25], ["Ti", "24e", 0.2612, 0, 0], ["O", "4a", 0, 0, 0], ["N", "4b", 0.5, 0.5, 0.5], ["N", "24d", 0, 0.25, 0.25]], "relaxed_in": "r²SCAN", "starting_structure": "an ordered model of a disordered alloy, made by putting other elements into a structure from the Materials Project or the Crystallography Open Database and relaxing it with the learned potential PET-OMat"}, "ground_state": {"method": "r²SCAN", "program": "our DFT code", "energy_above_hull_meV_per_atom": 2, "magnetic_order": "none"}, "run_times": {"this_property": ["VASP, r²SCAN ground state with its core levels, 2 runs: 46 s (2 atoms, 22×22×22 k-mesh) and 1.9 min (16 atoms, 9×9×9 k-mesh) on 16 vCPUs.", "VASP, r²SCAN ΔSCF core-level binding energy from a ground state and a core-hole run, 3 runs: from 6.1 min (54 atoms, 4×4×4 k-mesh) to 15 min (64 atoms, 54 k-points) on 16 vCPUs (AMD EPYC), summing to 32 min.", "Together these used 9.3 vCPU-hours.", "Its runs, timed or not, include those on its reference."]}}